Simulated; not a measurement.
{"formula": "NaVTeO6", "space_group": "P-31c", "property": "spin–orbit splittings at the band edges", "method": {"name": "r²SCAN with spin–orbit coupling", "program": "dft", "known_error": "In our tests on 11 semiconductors with no atom heavier than tellurium, r²SCAN's split-off energies were typically 5% under the measured ones (in Carrier and Wei, arXiv:cond-mat/0403409), while its gaps are usually too narrow, and its spin splittings have had only one test against measurement (Sakano et al., arXiv:1205.3005)."}, "notes": ["The bands, and so the gap, were made self-consistent with spin–orbit coupling, with no atom moved.", "The crystal has an inversion, which with time reversal keeps every level twofold, so no band's spins are split.", "Coordinates of k are in the reciprocal axes of the conventional cell.", "The remaining notes are on the crystal's structure and ground state.", "The gap in r²SCAN is typically 20 to 30% too narrow, by our tests."], "values": {"r²SCAN_gap_without_the_coupling_eV": 1.88, "r²SCAN_gap_with_the_coupling_eV": 1.88, "valence_top_at": "near k = (0.38, 0, 0)", "conduction_bottom_at": "Γ", "valence_spin_splitting_meV": 0, "valence_spin_splitting_coefficient_α_eV_Å": 0, "conduction_spin_splitting_meV": 0, "conduction_spin_splitting_coefficient_α_eV_Å": 0}, "structure": {"cell": {"a": 5.077, "c": 10.21}, "sites": [["Na", "2b", 0, 0, 0], ["V", "2c", "1/3", "2/3", 0.25], ["Te", "2d", "2/3", "1/3", 0.25], ["O", "12i", 0.0069, 0.3858, 0.1463]], "relaxed_in": "r²SCAN", "starting_structure": "a calculated one from the Alexandria database"}, "ground_state": {"method": "r²SCAN", "program": "dft", "energy_above_hull_meV_per_atom": 39, "magnetic_order": "none"}, "notes_on_the_results": {"notes": ["Without the coupling, neither edge is a threefold level that lies clear of the other bands, so no split-off energy is given."]}, "run_times": {"this_property": ["r²SCAN+SOC single point with band energies (18 atoms, 48 k-points, with a search for the band edges over many further k-points): 17 s on 16 vCPUs (AMD EPYC)."]}}